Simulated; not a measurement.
{"formula": "Tl2SrP2O6", "space_group": "C2/m", "property": "Bader charges", "method": {"name": "r²SCAN, with Bader's analysis of the density", "program": "our DFT code", "known_error": "In our tests on over 100 crystals, our DFT code's and VASP's mean charges of an element differed by 0.01 e in the median, and by about 0.3 e at most, in perchlorates, where our DFT code's match a calculation with all the electrons."}, "notes": ["A Bader charge is not an oxidation state: in a salt it's usually smaller, and in an alloy it also counts how the atoms share the space.", "Our own script averages the atoms' charges, and gives any maximum of the density on a bond between two like atoms of a non-metal or metalloid to those atoms.", "The values leave out spin–orbit coupling.", "The remaining notes are on the crystal's structure and ground state.", "The gap in r²SCAN is typically 20 to 30% too narrow, by our tests.", "With spin–orbit coupling a gap in r²SCAN is usually too narrow, so it needn't be nearer the real one than the gap without."], "values": {"mean_charges_e": {"Tl": 0.79, "Sr": 1.7, "P": 3.03, "O": -1.56}, "mean_basin_volumes_Å3": {"Tl": 28.2, "Sr": 16.8, "P": 5.4, "O": 16.5}}, "structure": {"cell": {"a": 10.418, "b": 6.002, "c": 6.947, "beta": 122.69}, "sites": [["Tl", "4i", 0.2169, 0, 0.6901], ["Sr", "2a", 0, 0, 0], ["P", "4i", 0.4551, 0, 0.3166], ["O", "4i", 0.281, 0, 0.1913], ["O", "8j", 0.0167, 0.2883, 0.2693]], "relaxed_in": "r²SCAN", "starting_structure": "a calculated one from the Alexandria database"}, "ground_state": {"method": "r²SCAN", "program": "our DFT code", "energy_above_hull_meV_per_atom": 43, "magnetic_order": "none"}, "run_times": {"this_property": ["Our DFT code, r²SCAN single point with Bader charges (11 atoms, 6×6×6 k-mesh): 33 s on 4 vCPUs (Intel Xeon)."]}}